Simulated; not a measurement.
{"film": "phosphosilicate glass with one P to eight Si", "guest": "Li", "charge": "+1", "method": "Plane-wave PAW DFT in our DFT code, at Γ, in fixed periodic cells with one added atom of the guest. Many starts were proposed by a learned potential, and r²SCAN found every structure here, with a cutoff of 330 eV, coarse grids and a held total spin. Energies are single points at those structures, with a free spin and the program's search for lower electronic states, in r²SCAN, r²SCAN+rVV10 and PBEsol at 570 eV, and in HSE06 and DD-PBE0 at 510 eV. (The cutoffs are smooth, and the program's warnings quote their upper ends, 10% higher.) Another method may prefer another site, spin or path than r²SCAN's. DD-PBE0 is PBE0 with 1/ε∞ of exact exchange, here 0.46. A full shell with a wide gap was tested for a magnetic state only in r²SCAN. There is no spin–orbit coupling, and no thermal or zero-point term. A cell's highest filled and lowest empty Kohn–Sham levels are given where they lie at the guest, shifted for its images, which can put them outside the gap.", "cells": "The film is modelled by 5 periodic cells, with no surface, which were chosen from 12 for a low energy and a wide gap. Each was built from chosen groups, with no dangling bond, by Wooten, Winer and Weaire's bond switching on our own rough springs, at a chosen 2.2 g/cm³, so its chemistry is assumed, and a deposited film has more defects. The learned potential PET-MAD-S 1.6 then relaxed each, with or without a brief anneal, and kept whichever of 50 or more local disturbances lowered it, and r²SCAN+rVV10 relaxed it to zero stress. This record uses 3 of them.", "check_against_measurements": "r²SCAN's barrier of Cu⁺ is twice a tracer's 0.5 eV in a CVD glass with 4% P (Gupta et al., Appl. Phys. Lett., 1992), whose prefactor is too low for a hop in the bulk. In the method's main check, which it missed, singly charged ions' barriers in SiO₂ and As₂Se₃ were about a quarter too low.", "known_errors": "Cells' barriers scatter by a median 21% of their mean. A missed chain leaves a barrier too high, and a missed site too low. Searched twice as hard from another seed, 11 barriers under 2.8 eV moved by a mean of 7% (37% at worst). Higher ones are usually too high: 11 moved by a mean of 12% (39% at worst), mostly downwards. The RPA, at r²SCAN's structures, differed from 113 full shells' barriers by a mean of 4%, and VASP's r²SCAN from 14 barriers by 1%. In cells four times as large, 9 barriers at charge +1 moved by a mean of 1.4%, and 3 other saddles weren't found again. Real films have rarer and deeper traps, and other defects, than a few small cells do.", "film_alone": {"atoms_in_a_cell": {"Si": 32, "P": 4, "O": 74}, "density_g_per_cm3": 2.31, "r²SCAN_permittivity_at_Γ_as_a_median_of_three_cells": {"static": 4.0, "optical": 2.19}, "gap_at_Γ_eV": {"r²SCAN": 6.0, "r²SCAN+rVV10": 5.88, "PBEsol": 5.3, "HSE06": 7.1, "DD-PBE0": 10.04}}, "definitions": "A cell's barrier is the highest top on the lowest chain of hops found that takes the guest from its lowest site to a site at least 10 Å away, and counts from the lowest site. The search, in r²SCAN, pulled the guest from the low sites in many directions, ran elastic bands between some of them, converged the saddles that mattered, and relaxed to both sides of each. The other methods were run only at the first site and r²SCAN's one or two highest tops, so they can miss their own highest. It's that atom's own barrier, with no field and no other defect. The charge is the whole cell's, and the barrier has no correction for its images. The film's strain energy is that of its atoms as they stand, with the guest taken away, over the untouched film. Its lasting change compares the last site with the first, each emptied and relaxed. Two of the film's atoms count as bonded up to 0.33 Å over their covalent radii's sum, unless both are Si, Ge, B or P and they share two or more N, O or C neighbours. A bond is listed as broken or made only if their distance also changes by over 0.5 Å, and a metal's contacts with metals, Si or Ge aren't listed.", "this_charge's_mean_energy_over_the_stablest_at_mid-gap_eV": {"r²SCAN": 0.0, "HSE06": 0.0}, "mean_barrier_eV": {"r²SCAN": 0.86, "r²SCAN+rVV10": 0.84, "PBEsol": 0.79, "HSE06": 0.89, "DD-PBE0": 0.92}, "methods_spread_percent_of_r²SCAN's": 15, "methods_agree_on_the_cells'_order": true, "rates": {"about": "log₁₀ of the rate a second of such a move, from each method's mean barrier, with an assumed prefactor of 10¹³ a second, no field, and the film and the charge unchanged. An error of 0.2 eV is 1.5 powers of ten at 400 °C.", "100 °C": {"r²SCAN": 1.4, "r²SCAN+rVV10": 1.7, "PBEsol": 2.3, "HSE06": 1.0, "DD-PBE0": 0.6, "r²SCAN's_slowest_and_fastest_cells": [-0.7, 2.6]}, "400 °C": {"r²SCAN": 6.6, "r²SCAN+rVV10": 6.7, "PBEsol": 7.1, "HSE06": 6.3, "DD-PBE0": 6.1, "r²SCAN's_slowest_and_fastest_cells": [5.4, 7.2]}}, "by_cell": {"cell 1": {"search": "194 pulls and 9 bands met 37 sites and 7 converged saddles, in 4,813 force calls, of which the last 3,640 gained little or nothing.", "barrier_eV": {"r²SCAN": 0.78, "r²SCAN+rVV10": 0.77, "PBEsol": 0.72, "HSE06": 0.82, "DD-PBE0": 0.87, "RPA on r²SCAN's orbitals, at Γ only, with a screening cutoff of 400 eV": 0.8}, "r²SCAN": {"lowest_site": {"film's_bonds_changed": "none", "neighbours_Å": "O 1.81, O 2.06, O 2.17", "guest's_Bader_charge_e": 0.93, "cell's_moment_μB": 0, "film's_strain_energy_eV": 0.44, "atoms_within_3.6_Å_of_the_guest_xyz": "O -0.18 1.49 -1.00; O 1.20 0.33 1.64; O 1.58 -1.49 -0.02; Si 2.39 -0.67 1.15; P -0.23 2.52 -2.06; O -1.73 -2.76 0.53; Si 0.89 1.31 2.90; O -2.75 -0.74 1.74; O -0.65 1.70 2.81; Si 2.29 -2.05 -1.39; O 2.39 -0.76 -2.34; O -2.83 1.77 1.33"}, "highest_top": {"distance_from_the_lowest_site_Å": 5.3, "film's_bonds_changed_since_then": "none", "neighbours_Å": "O 1.85, O 2.08", "guest's_Bader_charge_e": 0.93, "cell's_moment_μB": 0, "film's_strain_energy_eV": 0.6, "atoms_within_3.6_Å_of_the_guest_xyz": "O -0.01 -1.83 -0.28; O 1.43 0.57 1.40; O -0.84 1.48 2.03; Si 0.70 1.97 1.90; P -0.48 -2.69 0.82; Si 2.84 0.33 0.60; O 2.59 1.24 -0.72; O -0.43 2.62 -1.65; O 0.37 -2.35 2.09; O 0.79 3.02 0.70; O 3.05 -1.22 0.14; O -1.98 -2.35 1.21; O -3.50 -0.46 0.50"}, "hops": [{"top_eV": 0.65, "neighbours_at_the_top_Å": "O 1.91, O 1.96, O 2.16, O 2.49", "next_site_eV": 0.41, "neighbours_there_Å": "O 1.94, O 2.00, O 2.06, O 2.52", "guest_moves_Å": 3.5, "film's_largest_move_Å": 0.5}, {"top_eV": 0.78, "neighbours_at_the_top_Å": "O 1.85, O 2.08", "next_site_eV": 0.1, "neighbours_there_Å": "O 1.92, O 1.92, O 1.99", "guest_moves_Å": 5.6, "film's_largest_move_Å": 0.8, "lesser_sites_passed": 3}, {"top_eV": 0.33, "neighbours_at_the_top_Å": "O 1.77, O 2.03, O 2.25", "next_site_eV": 0.0, "neighbours_there_Å": "O 1.81, O 2.06, O 2.17", "guest_moves_Å": 3.5, "film's_largest_move_Å": 0.9}], "film's_bonds_changed_at_the_end": "none", "lasting_change_in_the_film_eV": 0.0}}, "cell 2": {"search": "157 pulls and 12 bands met 30 sites and 14 converged saddles, in 4,401 force calls, until nothing was left to try.", "barrier_eV": {"r²SCAN": 0.77, "r²SCAN+rVV10": 0.75, "PBEsol": 0.7, "HSE06": 0.82, "DD-PBE0": 0.86}, "r²SCAN": {"lowest_site": {"film's_bonds_changed": "none", "neighbours_Å": "O 1.83, O 2.08, O 2.14", "guest's_Bader_charge_e": 0.93, "cell's_moment_μB": 0, "film's_strain_energy_eV": 0.46, "atoms_within_3.6_Å_of_the_guest_xyz": "O 0.48 -1.73 -0.36; O 1.71 1.03 0.61; O -0.55 1.97 0.63; Si 1.01 2.50 0.60; P 0.47 -3.10 0.20; Si 2.83 0.12 1.36; O 2.03 -0.97 2.25; Si -1.91 2.60 1.31; O -0.90 -3.37 0.90"}, "highest_top": {"distance_from_the_lowest_site_Å": 3.4, "film's_bonds_changed_since_then": "none", "neighbours_Å": "O 1.89, O 2.00, O 2.10, O 2.14", "guest's_Bader_charge_e": 0.91, "cell's_moment_μB": 0, "film's_strain_energy_eV": 0.68, "atoms_within_3.6_Å_of_the_guest_xyz": "O 1.37 -1.15 -0.61; O 0.30 1.52 -1.26; O -1.15 1.59 0.76; O -0.69 -0.60 1.93; Si -1.16 2.10 -0.79; O -0.70 -1.47 -2.04; Si 2.15 -1.46 0.78; Si -1.59 0.75 2.07; O 2.31 0.01 1.48; Si 0.82 -2.05 -1.87; O -2.35 1.28 -1.41; O 1.18 -2.35 1.73; Si 0.24 -1.60 2.83; Si 1.65 1.88 -2.12"}, "hops": [{"top_eV": 0.77, "neighbours_at_the_top_Å": "O 1.89, O 2.00, O 2.10, O 2.14", "next_site_eV": 0.41, "neighbours_there_Å": "O 1.94, O 2.04, O 2.08, O 2.41", "guest_moves_Å": 5.3, "film's_largest_move_Å": 0.4, "lesser_sites_passed": 1}, {"top_eV": 0.7, "neighbours_at_the_top_Å": "O 1.96, O 1.98", "next_site_eV": 0.3, "neighbours_there_Å": "O 1.88, O 1.96, O 2.11", "guest_moves_Å": 3.2, "film's_largest_move_Å": 0.3}, {"top_eV": 0.63, "top_is": "a site with next to no barrier beside it", "neighbours_at_the_top_Å": "O 1.89, O 1.91, O 2.08", "next_site_eV": 0.63, "neighbours_there_Å": "O 1.89, O 1.91, O 2.08", "guest_moves_Å": 2.4, "film's_largest_move_Å": 0.2, "lesser_sites_passed": 1}], "film's_bonds_changed_at_the_end": "none", "lasting_change_in_the_film_eV": 0.0}}, "cell 3": {"search": "121 pulls and 9 bands met 37 sites and 11 converged saddles, in 4,813 force calls, of which the last 3,838 gained little or nothing.", "barrier_eV": {"r²SCAN": 1.02, "r²SCAN+rVV10": 1.01, "PBEsol": 0.96, "HSE06": 1.03, "DD-PBE0": 1.03}, "r²SCAN": {"lowest_site": {"film's_bonds_changed": "none", "neighbours_Å": "O 1.83, O 2.01, O 2.27", "guest's_Bader_charge_e": 0.93, "cell's_moment_μB": 0, "film's_strain_energy_eV": 0.38, "atoms_within_3.6_Å_of_the_guest_xyz": "O -0.66 -0.72 1.55; O -0.21 2.00 0.07; O 1.60 0.33 -1.58; O -0.39 -1.06 -2.56; O 1.89 1.63 1.52; Si 1.12 2.78 0.62; Si 0.75 0.06 -2.98; Si -1.68 2.73 0.20; P -0.85 -1.67 2.66; O -2.76 1.78 -0.50; Si 3.23 0.21 -1.31"}, "highest_top": {"distance_from_the_lowest_site_Å": 2.7, "film's_bonds_changed_since_then": "none", "neighbours_Å": "O 1.97, O 2.04, O 2.08", "guest's_Bader_charge_e": 0.93, "cell's_moment_μB": 0, "film's_strain_energy_eV": 0.6, "atoms_within_3.6_Å_of_the_guest_xyz": "O 1.09 -0.32 -1.61; O -1.52 0.47 1.28; O 0.94 0.66 1.73; Si -0.48 1.37 2.16; Si 2.02 -1.60 -1.06; O 0.87 -2.70 -0.67; O 0.60 2.79 -0.84; O 2.87 -1.17 0.26; O -0.49 2.86 1.58; Si 0.95 0.22 -3.19; Si -3.14 0.33 1.55; Si 2.32 1.26 2.38"}, "hops": [{"top_eV": 1.02, "neighbours_at_the_top_Å": "O 1.97, O 2.04, O 2.08", "next_site_eV": 0.2, "neighbours_there_Å": "O 1.93, O 2.07, O 2.09, O 2.21, O 2.40", "guest_moves_Å": 3.7, "film's_largest_move_Å": 0.4}, {"top_eV": 0.61, "neighbours_at_the_top_Å": "O 1.74, O 1.91, O 2.28, O 2.52", "next_site_eV": 0.15, "neighbours_there_Å": "O 1.81, O 1.96, O 2.08", "guest_moves_Å": 4.2, "film's_largest_move_Å": 1.0}, {"top_eV": 0.59, "neighbours_at_the_top_Å": "O 1.88", "next_site_eV": 0.19, "neighbours_there_Å": "O 1.93, O 2.11, O 2.14", "guest_moves_Å": 4.2, "film's_largest_move_Å": 0.4, "lesser_sites_passed": 1}], "film's_bonds_changed_at_the_end": "none", "lasting_change_in_the_film_eV": 0.0}}}, "run_times": ["further relaxations at one charge, in r²SCAN at the searches' cutoff, in our DFT code, 3 runs (111 atoms): 623 to 808 s each on 8 vCPUs (AMD EPYC).", "a stretch of the search for hops, in r²SCAN at the searches' cutoff, in our DFT code, 6 runs (111 atoms): 1,731 to 7,553 s each on 8 vCPUs (AMD EPYC).", "single points in r²SCAN, with the search for lower states, in our DFT code, 6 runs (110 to 111 atoms): 74 to 500 s each on 8 vCPUs (AMD EPYC, Intel Xeon).", "single points in r²SCAN, then r²SCAN+rVV10, then PBEsol, with the search for lower states, in our DFT code, 8 runs (111 atoms): 78 to 167 s each on 8 vCPUs (AMD EPYC, Intel Xeon).", "single points in HSE06, then DD-PBE0, with the search for lower states, in our DFT code, 8 runs (111 atoms): 13 to 26 s each on one H200.", "relaxations of the film with the guest taken out, in r²SCAN at the searches' cutoff, in our DFT code, 3 runs (110 atoms): 120 to 181 s each on 4 vCPUs (AMD EPYC).", "single point with r²SCAN, then the RPA, in our DFT code, 3 runs (111 atoms): 40 to 49 s each on one H200.", "bands that could complete a lower chain, in r²SCAN at the searches' cutoff, in our DFT code (111 atoms): 38 s on one H100."]}